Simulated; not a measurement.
{"material": "Fm-3m HoS(100) on Fm-3m ScAs(100)", "family": "joints between two conductors", "design": {"substrate": "ScAs", "film": "HoS", "fit": 1}, "method": "One abrupt interface between two stoichiometric slabs in vacuum, at 0 K, with the film strained to the substrate. Indices are on the axes of each space group's standard setting. Each crystal was relaxed beforehand in r²SCAN+rVV10 in VASP. The learned potential PET-MAD ranked its faces and endings, and with D3 chose the arrangement, and but for magnetic metals and some other magnets set the film's thinning and inner displacements and each slab's far face, which DFT holds as they are. r²SCAN+rVV10 in our DFT code (PAW, 480 eV, dipole correction) relaxed up to 6 Å on each side of the interface, and the same atoms of each slab alone, for up to three pairs of endings. The values are those of the pair with the highest work of separation less the cost of its two cuts, which is the potential's less what the bare slabs gain in DFT.", "check_against_measurements": {"summary": "The works were compared with published values for 30 pairs. The 6 pairs of solid elements, whose values rest on estimated surface energies, were 0.27 J/m² off (root mean square), but the 24 of a metal on a carbide, nitride or boride, mostly measured as liquid drops and then raised by 28% (the median by which the solid metals' calculated surface energies exceed their liquids' measured surface tensions), were 1.3 J/m² too high on average, and their differences hardly beat predicting none (1.15 against 1.26 J/m²). The work functions of 41 faces, nearly all of elements, were 0.31 eV off, and 0.11 eV too low on average. Works between other compounds, and the distance, are unchecked. About a fifth of the library was added after this comparison: most of its magnets, ordered alloys and semimetals, every crystal of over 24 atoms, and those with Pr, Nd or a noble gas.", "properties": {"work of separation": {"bar": "missed, with an error in a change of 1.18 J/m², against a bar of 0.45 and 1.44 for predicting no change", "least_change_taken_as_resolved": "1.45 J/m²"}, "contact potential": {"bar": "missed, with an error in a change of 0.41 eV, against a bar of 0.30 and 0.82 for predicting no change", "least_change_taken_as_resolved": "0.45 eV"}}}, "known_limit": "Where our DFT code holds a lanthanide's 4f shell in the core, it uses pslibrary's PAW files with an added f projector. That projector was set by agreement with VASP, so a repeat in VASP isn't wholly independent.", "warnings": ["The 4f electrons of Ho are held in the core, as for a trivalent atom, by pslibrary's PAW files with an added f projector that was set by agreement with VASP.", "Nothing tests how far the two crystals would react in time, or whether this interface could be grown. Other faces, endings or oxygen contents can give very different values."], "caution": "Some of these results are doubtful; see the notes after them.", "substrate": {"formula": "ScAs", "space_group": "Fm-3m", "lattice_lengths_A": [5.47, 5.47, 5.47], "face": "(100)", "cells_in_the_ending": 1, "outer_planes_before_relaxing": "ScAs, ScAs at 2.7 Å", "on_the_relaxed_bare_face": "each element's outermost atom lies at a depth of 0.0 Å for As and 0.2 Å for Sc", "bare_work_function_eV": 4.34}, "film": {"formula": "HoS", "space_group": "Fm-3m", "lattice_lengths_A": [5.457, 5.457, 5.457], "face": "(100)", "cells_in_the_ending": 1, "outer_planes_before_relaxing": "HoS, HoS at 2.7 Å", "on_the_relaxed_bare_face": "each element's outermost atom lies at a depth of 0.0 Å for S and 0.4 Å for Ho", "note": "The lattice lengths are the unstrained crystal's, and the bare levels the strained film's.", "bare_work_function_eV": 2.38}, "fit": "1 cell of HoS(100) on 1 of ScAs(100), with [01-1] along [011], in 15.0 Å² and 20 atoms; the film is strained by +0.2% and +0.2% in the plane and +0.2% along its normal", "values": {"work_of_separation_J_per_m2": 1.92, "shortest_distance_across_A": 2.73, "contact_potential_eV": -1.96}, "standard_errors": {}, "definitions": {"work_of_separation_J_per_m2": "The energy to part the interface into two relaxed slabs, with the film still strained.", "shortest_distance_across_A": "The shortest distance between an atom of the substrate and one of the film.", "contact_potential_eV": "The film's work function less the substrate's, on the bare faces that join."}, "search": ["the learned potential PET-MAD, with D3's dispersion, relaxed 32 placings, and has a work of separation of 1.84 J/m² for this one", "ScAs ends, before relaxing and in one cell of its face, in ScAs, ScAs at 2.7 Å", "HoS ends, before relaxing and in one cell of its face, in HoS, HoS at 2.7 Å", "the potential has no spin, and was given Y in place of Ho"], "other_endings": [], "bonding": "shortest distance across 2.73 Å (S–Sc, the film's atom first); contacts within 1.17 times their covalent radii and 0.7 Å of both atoms' shortest: S–Sc 6.7 per nm² at 2.73 Å, Ho–As 6.7 per nm² at 2.79 Å", "structure": {"cell_A": [[3.868, 0.0, 0.0], [0.0, 3.868, 0.0], [0.0, 0.0, 38.4]], "symbols": "Sc As Sc As Sc As Sc As Sc As Ho S Ho S Ho S Ho S Ho S", "substrate_atoms": 10, "positions_from_the_learned_potential_A": [[3.87, 0.0, 6.92], [1.94, 1.94, 6.74], [1.93, 1.94, 9.53], [3.87, 0.0, 9.56], [0.0, 0.0, 12.27], [1.93, 1.93, 12.27], [1.94, 1.93, 14.98], [0.0, 3.87, 15.02], [0.0, 3.86, 17.71], [1.93, 1.93, 17.7], [1.94, 1.92, 31.35], [0.0, 3.85, 31.66], [0.0, 3.85, 28.79], [1.94, 1.92, 28.72], [1.94, 1.92, 26.0], [0.0, 3.85, 26.0], [0.0, 3.85, 23.24], [1.94, 1.92, 23.25], [1.94, 1.92, 20.49], [0.0, 3.86, 20.47]], "relaxed_positions_A": [[3.87, 0.0, 6.92], [1.94, 1.94, 6.74], [1.93, 1.94, 9.53], [3.87, 0.0, 9.56], [0.0, 0.0, 12.27], [1.93, 1.93, 12.27], [1.93, 1.93, 14.98], [0.0, 3.87, 15.02], [0.0, 3.87, 17.73], [1.93, 1.93, 17.73], [1.94, 1.93, 31.28], [0.0, 3.87, 31.59], [0.0, 3.86, 28.72], [1.93, 1.93, 28.65], [1.94, 1.93, 25.93], [0.0, 3.86, 25.93], [0.0, 3.86, 23.22], [1.94, 1.93, 23.22], [1.93, 1.93, 20.52], [0.0, 3.87, 20.46]], "largest_force_eV_per_A": 0.014}, "notes_on_the_results": {"warnings": ["ScAs has few states at its Fermi level, which its faces, strain or doping can therefore move, and it's calculated without spin–orbit coupling."]}, "run_times": ["structure search with the learned potential PET-MAD and D3 (20 atoms): 69 s on 16 vCPUs (AMD EPYC).", "r²SCAN+rVV10 relaxation of a slab in our DFT code, 3 runs (10 to 20 atoms): 25 to 46 s each on 16 vCPUs (AMD EPYC).", "r²SCAN+rVV10 single point of a slab in our DFT code, 3 runs (10 to 20 atoms): 25 to 100 s each on 16 vCPUs (AMD EPYC, Intel Xeon)."]}